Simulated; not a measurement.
{"formula": "CaFeO2", "space_group": "P-42_1m", "property": "lattice thermal conductivity", "of": {"temperature_K": 600}, "method": {"name": "the phonons' Boltzmann equation with three-phonon, four-phonon and isotope scattering but none by spins, and wave-like tunnelling between branches, on forces from r²SCAN+U", "program": "The DFT code, phono3py 4.13 and FourPhonon 1.3, with our own scripts for the force constants", "known_error": "In our test of r²SCAN near 300 K on 7 crystals with such strongly damped phonons, it was typically a factor of 1.4 from the measured value, and mostly too low. None of those was a metal or a magnet, or held hydrogen."}, "notes": ["The crystal is taken as perfectly ordered, and any mixing of its elements on one kind of site, as in a solid solution, would usually lower the conductivity, and greatly if their masses differ widely.", "The conductivity is a mean over directions, for the perfect lattice as it is at 0 K, whether or not that survives to this temperature.", "The force constants were fitted to the forces in 68 randomly displaced supercells, with Born charges found by perturbation theory with PBEsol+U, on the crystal as relaxed in that, with a U of 3.5 eV on Fe.", "The forces are those of the antiferromagnetic state that was calculated, at 0 K. Heat that the spins carry is left out, and so is their scattering of phonons. That scattering would lower the lattice's part, above all where the spins are disordered. In our test at 300 K, MnF₂, MnO and MnTe, and NiO and Fe₂O₃ with a U, came out at 0.7 to 1.4 times their measured conductivities, but Cr₂O₃ at 3.4 times.", "The strongest bonds set the cubic forces' share, which says little of a loosely held atom.", "The carriers' medians are weighted by the heat that each mode carries, and that of the free path needn't be the product of the other two. These medians follow whichever modes still carry the heat, so more scattering can raise them.", "Branches are counted from the lowest at each wavevector.", "The phonons' mesh has 1,377 wavevectors, and a listed mode's share of the heat is that of all its equivalent wavevectors together. The modes nearest Γ also stand for the longer waves that the mesh misses, so their shares, and those of the lowest frequencies, depend on the mesh.", "Tunnelling between branches is in the conductivity, and is left out of the shares of the heat and of the medians.", "The grains' walls are taken to scatter every phonon. The values by axis within one grain have the bulk crystal's tunnelling.", "The heat capacity and the diffusivity too are the vibrations' alone.", "Wavevectors q are in the reciprocal axes of the conventional cell.", "The remaining notes are on the crystal's structure and ground state.", "In our tests on oxides, the gap in r²SCAN with a U missed measured ones by 0.5 eV on average, and was about as often too wide as too narrow.", "r²SCAN+U can choose the wrong magnetic order, or give one to a crystal that really has none."], "caution": "Some of these results are doubtful; see the notes after them.", "values": {"conductivity_W_per_m_K": 4.3, "conductivity_by_axis_W_per_m_K": {"a": 5.0, "b": 5.0, "c": 3.1}, "isotopically_pure_conductivity_W_per_m_K": 4.3, "conductivity_in_100_nm_grains_W_per_m_K": 3.6, "conductivity_by_axis_within_one_100_nm_grain_W_per_m_K": {"a": 4.1, "b": 4.1, "c": 2.5}, "frequency_below_which_heat_is_carried_in_100_nm_grains_cm-1": {"50%": 101, "90%": 296}, "percent_of_heat_by_the_lowest_three_branches_in_100_nm_grains": 64, "lattice_thermal_diffusivity_mm2_per_s": 1.4, "isochoric_heat_capacity_MJ_per_m3_K": 3.08, "heat_carriers": {"median_free_path_nm": 11, "median_speed_km_per_s": 3.4, "median_lifetime_ps": 2.8, "percent_of_heat_capacity_that_carries_half_the_heat": 1.1}, "frequency_below_which_heat_is_carried_cm-1": {"50%": 79, "90%": 274}, "percent_of_heat_by_frequency_cm-1": {"0 to 50": 20, "50 to 100": 39, "100 to 150": 14, "150 to 200": 8, "200 to 250": 8, "250 to 300": 4, "300 to 350": 2, "over 350": 5}, "percent_of_heat_by_branch": {"1": 20, "2": 27, "3": 24, "4": 2, "5": 2, "6": 2, "7 to 24": 22}, "modes_that_carry_the_most_heat": [{"branch": 3, "at": "q = (1/9, 0, 1/17)", "equivalent_wavevectors": 8, "frequency_cm-1": 61, "speed_km_per_s": 7.7, "lifetime_ps": 9.1, "percent_of_heat": 5.4}, {"branch": 3, "at": "q = (1/9, 0, 0)", "equivalent_wavevectors": 4, "frequency_cm-1": 57, "speed_km_per_s": 8.4, "lifetime_ps": 12, "percent_of_heat": 5.2}, {"branch": 2, "at": "q = (1/9, 1/9, 1/17)", "equivalent_wavevectors": 8, "frequency_cm-1": 50, "speed_km_per_s": 4.8, "lifetime_ps": 19, "percent_of_heat": 4.0}, {"branch": 2, "at": "q = (1/9, 1/9, 0)", "equivalent_wavevectors": 4, "frequency_cm-1": 49, "speed_km_per_s": 5.0, "lifetime_ps": 23, "percent_of_heat": 2.9}, {"branch": 3, "at": "q = (0, 0, 1/17)", "equivalent_wavevectors": 2, "frequency_cm-1": 30, "speed_km_per_s": 5.2, "lifetime_ps": 30, "percent_of_heat": 2.0}, {"branch": 1, "at": "q = (1/9, 0, 1/17)", "equivalent_wavevectors": 8, "frequency_cm-1": 29, "speed_km_per_s": 3.4, "lifetime_ps": 17, "percent_of_heat": 1.9}, {"branch": 1, "at": "q = (1/9, 0, 0)", "equivalent_wavevectors": 4, "frequency_cm-1": 17, "speed_km_per_s": 2.6, "lifetime_ps": 43, "percent_of_heat": 1.8}, {"branch": 2, "at": "q = (1/9, 1/9, 2/17)", "equivalent_wavevectors": 8, "frequency_cm-1": 55, "speed_km_per_s": 4.3, "lifetime_ps": 10, "percent_of_heat": 1.5}], "heat_capacity_weighted_anharmonic_linewidth_percent_of_frequency": 5.9, "cubic_forces_at_classical_thermal_displacements_percent_of_harmonic": 25, "four_phonon_percent_of_heat_carrying_phonons_scattering": 11, "tunnelling_percent_of_conductivity": 15}, "structure": {"cell": {"a": 5.507, "c": 3.379}, "sites": [["Ca", "2c", 0, 0.5, 0.4164], ["Fe", "2a", 0, 0, 0], ["O", "4e", 0.222, 0.722, 0.8883]], "relaxed_in": "r²SCAN+U (U = 2.5 eV on Fe)", "starting_structure": "a calculated one from the Materials Project"}, "ground_state": {"method": "r²SCAN+U", "program": "dft", "energy_above_hull_meV_per_atom": 35, "magnetic_order": "antiferromagnetic"}, "notes_on_the_results": {"notes": ["The conductivity would be 11% higher without four-phonon scattering, and 1% lower in the relaxation-time approximation.", "Our own correction for the longest sound waves, which phono3py's mesh samples poorly, gives 10% of the conductivity.", "Tunnelling isn't calculated again for the mean values without four-phonon scattering, with one isotope of each element and in grains, but is held at 0.63 W/(m K).", "By the fitted force constants, the lowest optical mode at Γ is 124 cm⁻¹, moving the atoms mostly along c, with 77% of its kinetic energy on Ca and 23% on O; and the lowest mode of the waves that double the cell, at X, is 82 cm⁻¹, moving the atoms mostly along c, with 35% of its kinetic energy on Fe, 35% on Ca and 31% on O.", "At 600 K its phonons are strongly damped. Heat then also shifts their frequencies, which is left out, and can change the value by a third or more.", "A separate calculation of its harmonic spectrum, by frozen waves, found no imaginary mode at its own wavevectors.", "The remaining notes are on the crystal's structure and ground state.", "The lowest calculated mixture of competing phases rests on the fitted energy of Fe, with which that metal's compounds are usually off by 0.1 eV for each of its atoms, and seldom by over 0.3. Alloys and other metal-rich compounds of Fe are left out in r²SCAN+U, and one of them might lower the mixture."]}, "run_times": {"this_property": ["Drawing of randomly displaced supercells: 2 s on 4 vCPUs (AMD EPYC).", "r²SCAN+U single point, 72 runs (spin-polarised): from 16 s (48 atoms, 6 k-points) to 73 s (80 atoms, 2×2×2 k-mesh) on 16 vCPUs, summing to 43 min.", "PBEsol+U single point, 5 runs (16 atoms, spin-polarised): from 11 s (48 k-points) to 21 s (192 k-points) on 4 vCPUs (AMD EPYC), summing to 69 s.", "PBEsol+U search for the lowest filling of the orbitals, 2 runs (16 atoms, 3×3×3 k-mesh, spin-polarised, light settings): 6 s each on 4 vCPUs (AMD EPYC).", "PBEsol+U relaxation (16 atoms, 48 k-points, spin-polarised, 6 steps): 25 s on 4 vCPUs (AMD EPYC).", "PBEsol+U single point with band energies (16 atoms, 192 k-points, bands at 39 k-points, spin-polarised): 16 s on 16 vCPUs (AMD EPYC).", "PBEsol+U single point with band energies, 2 runs (16 atoms, 192 k-points, spin-polarised): 21 s (bands at 7 k-points) and 29 s (bands at 10 k-points) on 4 vCPUs (AMD EPYC).", "PBEsol+U DFPT permittivity and Born charges with their ground state (16 atoms, 72 k-points, 576-point k-mesh for the field's response in a reduced basis, spin-polarised): 3.5 min on 16 vCPUs (AMD EPYC).", "phono3py and FourPhonon, phonon Boltzmann transport with three-phonon scattering and randomly sampled four-phonon processes, after a fit of force constants to given forces (8 atoms, 1,377 three-phonon q-points): 3.3 min on 16 vCPUs (AMD EPYC).", "Together these used 13 vCPU-hours."]}}